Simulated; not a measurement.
{"formula": "AgMnF4·4H2O", "space_group": "P2_1/m", "property": "magnetic ordering temperature, exchange couplings and magnons", "method": {"name": "r²SCAN+U+rVV10 (U = 1.7 eV on Mn) fit to collinear orders' energies, with a classical Monte Carlo", "program": "The DFT code and UppASD 6.0.2", "known_error": "On oxides and fluorides with a U it was mostly too low, and came within a quarter of the measured ordering temperature for 7 of 9 in our first test but only 1 of 11 in a second, where it gave 0.1 to 2 times the measured one, and it was far too high for a ferromagnetic iodide."}, "notes": ["These values belong to the calculated collinear order, which may well not be the real one, and another order would have others.", "The couplings are from the energies of collinear orders, with the relaxed crystal held. 17 runs were made, in cells of up to 72 atoms. The k-meshes have 30 to 60 points.", "The model leaves out anisotropy, which can hold a collinear order against a small gain.", "The Curie–Weiss temperature is much rougher than an ordering temperature, and can have the wrong sign where couplings compete.", "A coupling's neighbours are the number of such pairs that an atom of its first site has, on average.", "With the same couplings, quantum spins S would have mean-field and Curie–Weiss temperatures (S + 1)/S times as large as these classical ones.", "With a U the couplings and magnons may still be too strong. Classical spins order too low, which can hide that in the temperature.", "The remaining notes are on the crystal's structure and ground state.", "In our tests on oxides, the gap in r²SCAN with a U missed measured ones by 0.5 eV on average, and was about as often too wide as too narrow.", "r²SCAN+U+rVV10 can choose the wrong magnetic order, or give one to a crystal that really has none."], "caution": "Some of these results are doubtful; see the notes after them.", "structure": {"cell": {"a": 6.555, "b": 7.114, "c": 7.459, "beta": 104.31}, "sites": [["Ag", "2e", 0.0441, 0.25, 0.0642], ["Mn", "2e", 0.2753, 0.25, 0.5427], ["O", "2e", 0.0456, 0.25, 0.6577], ["O", "2e", 0.5239, 0.25, 0.4492], ["O", "4f", 0.2373, 0.5184, 0.003], ["H", "4f", 0.0436, 0.6321, 0.3624], ["H", "4f", 0.2984, 0.4976, 0.8977], ["H", "4f", 0.3538, 0.5437, 0.11], ["H", "4f", 0.4532, 0.635, 0.6204], ["F", "4f", 0.1491, 0.0522, 0.3687], ["F", "4f", 0.4113, 0.0456, 0.72]], "relaxed_in": "r²SCAN+U+rVV10 (U = 1.7 eV on Mn)", "starting_structure": "a calculated one from the Materials Project"}, "values": {"curie_temperature_K": null, "mean_field_temperature_K": null, "curie_weiss_temperature_K": 4.8, "model_keeps_the_order": false, "magnon_bandwidth_meV": null, "mean_spins_with_what_they_induce_μB": {"Mn": 4.0}, "chief_couplings": [{"pair": "Mn–Mn", "distance_Å": 4.76, "neighbours": 2, "J_meV": 0.05}, {"pair": "Mn–Mn", "distance_Å": 4.99, "neighbours": 2, "J_meV": 0.58}, {"pair": "Mn–Mn", "distance_Å": 6.55, "neighbours": 2, "J_meV": 0.02}, {"pair": "Mn–Mn", "distance_Å": 7.11, "neighbours": 2, "J_meV": -0.01}, {"pair": "Mn–Mn", "distance_Å": 7.46, "neighbours": 2, "J_meV": -0.01}, {"pair": "Mn–Mn", "distance_Å": 7.61, "neighbours": 2, "J_meV": 0.0}, {"pair": "Mn–Mn", "distance_Å": 8.63, "neighbours": 2, "J_meV": 0.0}]}, "ground_state": {"method": "r²SCAN+U+rVV10", "program": "dft", "energy_above_hull_meV_per_atom": 7, "magnetic_order": "ferromagnetic", "kind_of_order_is_decided_in_this_method": false}, "notes_on_the_results": {"notes": ["They are fitted to E = −Σ J e·e over pairs of unit vectors, so a positive J favours parallel spins. There are 7 couplings, out to 8.6 Å, which take in those of longer bonds. The fit misses the energies by 0.00 meV per spin, where those energies span 1.3 meV per spin.", "All of one atom's couplings add up to: Mn +1.24 meV.", "Cooled in UppASD, the model ends in another collinear order, 0.04 meV per spin below this order. That gain is 6.1% of the cooled state's energy. In that state the Mn–Mn pairs at 7.46 Å that are parallel in this order have a mean cosine of −1.00, and the Mn–Mn pairs at 7.61 Å that are parallel in this order have a mean cosine of −1.00.", "In a classical Monte Carlo (UppASD) the cooled state orders at 2.2 K, against 5.1 K in mean field. Since that state isn't the collinear order that was calculated, neither of its temperatures is given as a value.", "The remaining notes are on the crystal's structure and ground state.", "The magnetic order is undecided, since the lowest states are too close to rank with confidence."]}, "run_times": {"this_property": ["r²SCAN+U+rVV10 single point, 17 runs (spin-polarised): from 15 s (72 atoms, 30 k-points) to 64 s (72 atoms, 36 k-points) on 16 vCPUs, summing to 10 min.", "UppASD, classical Heisenberg Monte Carlo temperature scan with the model's ground state (2 spins and 14 couplings per cell, supercells of some thousands of spins): 29 s on 16 vCPUs (AMD EPYC).", "Together these used 2.9 vCPU-hours."]}}